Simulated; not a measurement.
{"formula": "AlGeP", "space_group": "P3m1", "property": "doping limits", "method": {"name": "r²SCAN supercells of the charged native defects, at one k-point, relaxed in VASP, given their energies by single points in our DFT code, corrected for their size, and set against HSE06's band edges", "program": "VASP 6.6.1 for the supercells' structures, with our DFT code for their energies, our DFT code for the band edges and the permittivity, and pydefect 0.10.1 for the correction", "known_error": "Where two crystals' limits differed by 0.75 eV or more, the one with the lower value had reached the higher measured carrier density in 26 of 26 p-type pairs, mostly against three oxides, and 36 of 47 n-type ones, and in wide gaps the limits can be too hopeful by 0.7 eV or more. Those tests had VASP's energies for the supercells, and not our DFT code's. The cells weren't relaxed again in our DFT code, which would usually change the energies only slightly."}, "notes": ["The limits are from vacancies of Al, Ge and P; interstitial Al, Ge and P; the antisites Al on Ge, Al on P, Ge on Al, Ge on P, P on Al and P on Ge. Net charges are in brackets, with any spin. The elements' usual charges are no guide here, so each is taken with its electrons paired at growing charges of both signs, up to one that is too great for it, and beyond 4 only as far as its ions' full charges lead. Unpaired electrons are tried where one of those states has a level for them. A listed state needn't be the defect's stable one anywhere in the gap, and at a high charge may include carriers that the host traps beside it. A defect that rebuilds its bonds in a way that wasn't calculated may cost less, which would make a limit too hopeful. The supercell has 54 atoms, and its images lie 11.8 Å apart. There, at one mean-value k-point, away from Γ, VASP relaxed 209 defect structures with PBEsol, and then, with r²SCAN, each defect's best at each charge that it held. A relaxation stops, often at its first step in the second functional, once it is predicted to gain under 4 meV more in the first or 8 meV in the second, and that gain is counted. One that runs out of steps may have up to 50 meV left. The size correction (after Kumagai and Oba) uses a static permittivity of 11.3 to 11.4 by axis.", "A limit is the Fermi level at which the first of these native defects costs nothing, and says nothing of whether a dopant dissolves or is shallow."], "caution": "Some of these results are doubtful; see the notes after them.", "values": {"host_band_gap_eV": 1.29, "p_type_limit_above_valence_band_eV": -0.71, "n_type_limit_below_conduction_band_eV": -0.37, "growth_for_these_limits": "the best for each doping"}, "structure": {"cell": {"a": 3.92, "c": 9.641}, "sites": [["Al", "1a", 0, 0, 0], ["Al", "1b", "1/3", "2/3", 0.3268], ["Ge", "1a", 0, 0, 0.7411], ["Ge", "1c", "2/3", "1/3", 0.6521], ["P", "1b", "1/3", "2/3", 0.0816], ["P", "1c", "2/3", "1/3", 0.4067]], "relaxed_in": "r²SCAN", "starting_structure": "a calculated one from the Alexandria database"}, "ground_state": {"method": "r²SCAN", "program": "our DFT code", "energy_above_hull_meV_per_atom": 63, "magnetic_order": "none"}, "notes_on_the_results": {"notes": ["Aligned by the mean electrostatic potential, HSE06's valence-band top lies 0.21 eV below r²SCAN's, and its conduction-band bottom 0.08 eV above r²SCAN's, whose gap is 1.00 eV with the supercell's settings. The chemical potentials are bounded by the crystal's competing phases, calculated in our DFT code with r²SCAN at 0 K. Any lower form of its own formula is ignored. These energies put the crystal 63 meV per atom above its competing phases of other formulas, so it is taken as level with them, which narrows the chemical potentials' range or fixes them. No growth is in equilibrium with so unstable a crystal. Its own atoms' chemical potentials are on average 0.06 eV higher than those that are used, and one element's may be many times that, which could shift a limit either way.", "The formation energies and limits are from single points in our DFT code with r²SCAN, at the same k-point, on the structures that VASP relaxed in that functional. The elements' energies are our DFT code's too, as the chemical potentials are. The structures, the spins and the orbitals that decide which states count are VASP's. So are r²SCAN's own gap and band edges above.", "p-type limit: −0.71 eV, counted from the valence-band top into the gap, and so inside the band. Only with the Fermi level there would P on Ge (+) cost nothing. This is with chemical potentials, counted from the elements at 0 K, of 0.00 eV for Al, 0.00 eV for Ge and −1.49 eV for P, in equilibrium with elemental Al, elemental Ge and solid AlP from the Materials Project.", "In that growth, with the Fermi level at the valence-band top, the formation energies, in the order in which the donors would pin it, are 0.71 eV for P on Ge (+), 1.81 eV for the Ge vacancy (2+), 0.98 eV for Ge on Al (+), 4.90 eV for Al on P (4+), 4.17 eV for Al on P (3+, spin 1/2), 3.27 eV for Al on P (2+), 1.76 eV for the P vacancy (+), 3.72 eV for P on Al (2+), 2.01 eV for the Ge vacancy (+, spin 1/2), 2.24 eV for Al on P (+, spin 1/2), 2.63 eV for the Al vacancy (+), 3.25 eV for interstitial Ge (+, spin 1/2) and 3.79 eV for P on Al (+, spin 1/2). The energy of interstitial P (+) isn't given, since its structure may not be the lowest. The energy of interstitial Al (+) isn't given, since its structure may not be the lowest. The energy of interstitial P (3+) isn't given, since its structure may not be the lowest. The energy of interstitial Ge (2+) isn't given, since its structure may not be the lowest. Where a defect costs more at a greater charge, by these energies it never takes that charge with the Fermi level in the gap. P on Ge (+) has 3 Ge at 2.40 Å and 1 Al at 2.48 Å, where Ge had 3 Ge at 2.42 Å and 1 Al at 2.50 Å.", "n-type limit: −0.37 eV, counted from the conduction-band bottom into the gap, and so inside the band. Only with the Fermi level there would the Al vacancy (3−) and Ge on P (−) cost nothing. This is with chemical potentials, counted from the elements at 0 K, of −1.05 eV for Al, 0.00 eV for Ge and −0.44 eV for P, in equilibrium with elemental Ge and solid AlP from the Materials Project.", "In that growth, with the Fermi level at the conduction-band bottom, the formation energies, in the order in which the acceptors would pin it, are 1.11 eV for the Al vacancy (3−), 0.37 eV for Ge on P (−), 0.39 eV for Al on Ge (−), 2.10 eV for the Ge vacancy (3−, spin 1/2), 1.43 eV for the Al vacancy (2−, spin 1/2), 3.06 eV for the Ge vacancy (4−), 1.58 eV for the Ge vacancy (2−), 1.03 eV for Ge on Al (−), 3.15 eV for the P vacancy (3−), 2.35 eV for P on Al (2−), 1.40 eV for P on Ge (−), 1.44 eV for the Al vacancy (−), 3.02 eV for the P vacancy (2−, spin 1/2), 3.26 eV for Al on P (2−), 1.65 eV for the Ge vacancy (−, spin 1/2), 5.48 eV for interstitial Ge (3−, spin 1/2), 2.01 eV for P on Al (−, spin 1/2), 4.08 eV for interstitial P (2−, spin 1/2), 2.76 eV for the P vacancy (−), 3.10 eV for interstitial Ge (−, spin 1/2) and 3.43 eV for Al on P (−, spin 1/2). The energy of interstitial Al (−) isn't given, since its structure may not be the lowest. The energy of interstitial P (−) isn't given, since its structure may not be the lowest. The energy of interstitial Ge (2−) isn't given, since its structure may not be the lowest. The energy of interstitial P (3−) isn't given, since its structure may not be the lowest. Where a defect costs more at a greater charge, by these energies it never takes that charge with the Fermi level in the gap. Around the Al vacancy (3−), its 3 nearest P (at first 2.40 Å away) move about 0.05 Å inwards, and its nearest Ge (at first 2.50 Å away) moves about 0.4 Å inwards.", "The Al vacancy (3+), the Al vacancy (2+), the Ge vacancy (4+), the Ge vacancy (3+), the P vacancy (3+), the P vacancy (2+), interstitial Al (3+), interstitial Al (2+), interstitial Ge (4+), interstitial Ge (3+), interstitial P (2+), Al on Ge (+), Al on P (6+), Al on P (5+), Ge on Al (3+), Ge on Al (2+), Ge on P (+), P on Al (4+), P on Al (3+), P on Ge (3+) and P on Ge (2+) are left out, since each doesn't hold that charge here, and takes electrons from the valence band or from distant atoms. Interstitial Al (3−), interstitial Al (2−), interstitial Ge (4−), Al on Ge (3−), Al on Ge (2−), Al on P (4−), Al on P (3−), Ge on Al (3−), Ge on Al (2−), Ge on P (3−), Ge on P (2−), P on Al (4−), P on Al (3−), P on Ge (3−) and P on Ge (2−) are left out, since each doesn't hold that charge here, and gives electrons to the conduction band or to distant atoms. Whether a defect holds a charge was tested only in PBEsol or r²SCAN, so a state that is left out might be held with the Fermi level between r²SCAN's band edge and HSE06's. Both limits lie beyond r²SCAN's own band edges, so such a state could pin the Fermi level sooner. A hole or an electron in a wide orbital that is made of a band's own states is taken to move with that band's edge from r²SCAN to HSE06. The formation energies above include that change, which is 0.08 eV for interstitial Ge (+, spin 1/2), 0.41 eV for interstitial P (3+), 0.83 eV for Al on P (2+), 0.41 eV for Al on P (4+), 0.21 eV for Al on P (+, spin 1/2), 0.21 eV for Al on P (3+, spin 1/2), 0.08 eV for the Al vacancy (2−, spin 1/2), 0.33 eV for the Ge vacancy (4−), 0.16 eV for the Ge vacancy (3−, spin 1/2), 0.08 eV for the P vacancy (2−, spin 1/2), 0.16 eV for interstitial Al (−), 0.16 eV for interstitial Ge (2−), 0.08 eV for interstitial Ge (−, spin 1/2), 0.41 eV for interstitial Ge (3−, spin 1/2), 0.08 eV for interstitial P (2−, spin 1/2), 0.16 eV for Ge on Al (−), 0.16 eV for P on Al (2−) and 0.16 eV for P on Ge (−). Far inside a band, a charge state that wasn't calculated can form first. So may one that the defect doesn't hold at the band's edge. Such a limit can therefore be too hopeful, by up to about 1 eV.", "The remaining notes are on the crystal's structure and ground state.", "At its size, the gap in r²SCAN is typically 20 to 40% too narrow, by our tests, and can be under half the real one."]}, "run_times": {"this_property": ["Our DFT code, r²SCAN single point (6 atoms, 72 k-points): 6 s on 4 vCPUs (AMD EPYC).", "Our DFT code, HSE06 single point (6 atoms, 144 k-points): 27 s on 16 vCPUs (AMD EPYC).", "Our DFT code, r²SCAN single point with band energies (6 atoms, 144 k-points, bands at 4 k-points): 5 s on 4 vCPUs (AMD EPYC).", "Our DFT code, r²SCAN DFPT Γ-point phonons, permittivity and Born charges with their ground state (6 atoms, 243 k-points, 1,125-point k-mesh for the density and further k-points of its own for the field's response): 39 s on 16 vCPUs (AMD EPYC).", "pydefect, finite-size charge corrections, 252 runs: 2 to 6 s each on 4 vCPUs, summing to 9.2 min.", "Our DFT code, r²SCAN single point, 43 runs (1 k-point): from 14 s (54 atoms, charged cell) to 3.0 min (55 atoms, spin-polarised, charged cell) on 4 vCPUs (Intel Xeon), summing to 28 min.", "Its runs, timed or not, include those on the perfect crystal, and any on an element, but not those behind its hull of competing phases."]}}